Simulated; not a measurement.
{"formula": "Zn2MnSbO6", "space_group": "P2_1/m", "property": "magnetic ordering temperature, exchange couplings and magnons", "method": {"name": "r²SCAN+U (U = 1.7 eV on Mn) fit to collinear orders' energies, with a classical Monte Carlo", "program": "The DFT code and UppASD 6.0.2", "known_error": "On oxides and fluorides with a U it was mostly too low, and came within a quarter of the measured ordering temperature for 7 of 9 in our first test but only 1 of 11 in a second, where it gave 0.1 to 2 times the measured one, and it was far too high for a ferromagnetic iodide."}, "notes": ["The couplings are from the energies of collinear orders, with the relaxed crystal held. 17 runs were made, in cells of up to 40 atoms. The k-meshes have 48 to 96 points.", "The magnons are from linear spin-wave theory without anisotropy.", "The Curie–Weiss temperature is much rougher than an ordering temperature, and can have the wrong sign where couplings compete.", "A coupling's neighbours are the number of such pairs that an atom of its first site has, on average.", "With the same couplings, quantum spins S would have mean-field and Curie–Weiss temperatures (S + 1)/S times as large as these classical ones.", "With a U the couplings and magnons may still be too strong. Classical spins order too low, which can hide that in the temperature.", "The values leave out spin–orbit coupling.", "The remaining notes are on the crystal's structure and ground state.", "In our tests on oxides, the gap in r²SCAN with a U missed measured ones by 0.5 eV on average, and was about as often too wide as too narrow.", "r²SCAN+U can choose the wrong magnetic order, or give one to a crystal that really has none."], "caution": "Some of these results are doubtful; see the notes after them.", "values": {"neel_temperature_K": 28, "mean_field_temperature_K": 45, "curie_weiss_temperature_K": 25, "model_keeps_the_order": true, "magnon_bandwidth_meV": 10, "fastest_magnon_speed_km_per_s": 1.4, "slowest_magnon_speed_km_per_s": 0.67, "mean_spins_with_what_they_induce_μB": {"Mn": 4.0}, "chief_couplings": [{"pair": "Mn–Mn", "distance_Å": 3.78, "neighbours": 2, "spins": "parallel", "J_meV": 3.7}, {"pair": "Mn–Mn", "distance_Å": 5.25, "neighbours": 2, "spins": "parallel", "J_meV": 0.66}, {"pair": "Mn–Mn", "distance_Å": 5.28, "neighbours": 2, "spins": "opposed", "J_meV": -1.21}, {"pair": "Mn–Mn", "distance_Å": 6.47, "neighbours": 4, "spins": "parallel", "J_meV": -0.06}, {"pair": "Mn–Mn", "distance_Å": 6.49, "neighbours": 4, "spins": "opposed", "J_meV": -0.05}, {"pair": "Mn–Mn", "distance_Å": 7.56, "neighbours": 2, "spins": "parallel", "J_meV": 0.26}]}, "structure": {"cell": {"a": 5.25, "b": 7.557, "c": 5.279, "beta": 93.97}, "sites": [["Zn", "2e", 0.0156, 0.25, 0.5403], ["Zn", "2e", 0.5545, 0.25, 0.0217], ["Mn", "2a", 0, 0, 0], ["Sb", "2d", 0.5, 0, 0.5], ["O", "2e", 0.4123, 0.25, 0.6286], ["O", "2e", 0.9196, 0.25, 0.8988], ["O", "4f", 0.1931, 0.5714, 0.6547], ["O", "4f", 0.3219, 0.0634, 0.169]], "relaxed_in": "r²SCAN+U (U = 1.7 eV on Mn)", "starting_structure": "a calculated one from the Alexandria database"}, "ground_state": {"method": "r²SCAN+U", "program": "dft", "energy_above_hull_meV_per_atom": 85, "magnetic_order": "antiferromagnetic"}, "notes_on_the_results": {"notes": ["Some of its fitted couplings may be false, so none of these values can be relied on.", "They are fitted to E = −Σ J e·e over pairs of unit vectors, so a positive J favours parallel spins. There are 7 couplings, out to 7.6 Å, which take in those of longer bonds. Of the couplings, 1 is too small to tell from none, and taken as none. The fit misses the energies by 0.02 meV per spin, where those energies span 11 meV per spin.", "All of one atom's couplings add up to: Mn +11.6 meV. In such a sum each counts as positive where it favours this order. In the model, parallel spins lie 2.6 meV per spin above this order, with the structure held.", "In the model this order is stable against every small turn, so no spiral, canting or other order lies lower.", "The fit has strong couplings of opposite signs at about 5.3 Å. They may stand in for a longer bond that it lacks, in which case its ordering temperature and magnons may be far off."]}, "run_times": {"this_property": ["r²SCAN+U single point, 17 runs (spin-polarised): from 12 s (40 atoms, 48 k-points) to 40 s (20 atoms, 96 k-points) on 16 vCPUs, summing to 7.1 min.", "UppASD, classical Heisenberg Monte Carlo temperature scan with the model's ground state and spin waves (4 spins and 32 couplings per cell, supercells of some thousands of spins): 23 s on 16 vCPUs (AMD EPYC).", "Together these used 2.0 vCPU-hours."]}}